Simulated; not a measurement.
{"formula": "Ni3PtGa3Al", "space_group": "R3", "property": "plasma frequency and Fermi velocity", "method": {"name": "r²SCAN", "program": "The DFT code and BoltzTraP2 26.3.1", "known_error": "In our tests on 28 metals, its plasma frequencies missed the measured ones by 13% in the median and were mostly too high, most of all in the magnets Fe and FeSn, at 1.7 and 2.6 times the measured."}, "notes": ["BoltzTraP2 interpolated the bands from 926 irreducible k-points. The sums over the Fermi surface are at 300 K, without spin–orbit coupling. The plasma frequency is Drude's, unscreened. All electrons are taken to have one mean free path λ, which isn't calculated. Correlations that make electrons heavier are left out."], "structure": {"cell": {"a": 6.62, "c": 8.173}, "sites": [["Ni", "9b", 0.0248, 0.7638, 0], ["Pt", "3a", 0, 0, 0.5203], ["Ga", "9b", 0.1011, 0.4028, 0.4396], ["Al", "3a", 0, 0, 0.2174]], "relaxed_in": "r²SCAN", "starting_structure": "a calculated one, made by putting other elements into a structure from the Materials Project or the Crystallography Open Database and relaxing it with the learned potential PET-OMat"}, "values": {"plasma_frequency_eV": 3.06, "rms_fermi_velocity_1e5_m_per_s": 4.12, "resistivity_times_mean_free_path_1e-16_ohm_m2": 22.3, "lowest_plasma_frequency_eV": 3.02, "highest_plasma_frequency_eV": 3.08, "resistivity_times_mean_free_path_along_best_axis_1e-16_ohm_m2": 22.1, "resistivity_times_mean_free_path_along_worst_axis_1e-16_ohm_m2": 22.9}, "ground_state": {"method": "r²SCAN", "program": "dft", "energy_above_hull_meV_per_atom": 55, "magnetic_order": "none"}, "notes_on_the_results": {"notes": ["The plasma frequency is 3.08 eV in the ab plane and 3.02 along c, with a root mean square of 3.06. On their own k-mesh, these sums have 0.27 states per eV and atom at the Fermi level.", "The resistivity times λ is 22.1 × 10⁻¹⁶ Ω m² in the ab plane and 22.9 along c, with a harmonic mean of 22.3."]}, "run_times": {"this_property": ["r²SCAN single point with band energies (8 atoms, 432 k-points, bands at 120 k-points): 28 s on 4 vCPUs (AMD EPYC).", "r²SCAN single point with band energies, 4 runs (8 atoms, 432 k-points): from 17 s (bands at 320 k-points) to 23 s (bands at 926 k-points) on 16 vCPUs (AMD EPYC), summing to 77 s.", "BoltzTraP2, band interpolation and Boltzmann transport, 3 runs (8 atoms, 4 bands): from 3 s (120 irreducible k-points) to 6 s (926 irreducible k-points) on 4 vCPUs (AMD EPYC), summing to 12 s.", "Together these used 23 vCPU-minutes."]}}